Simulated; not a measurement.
{"formula": "La6Ge2PS3", "space_group": "C2/m", "property": "optical response and colour of a metal", "method": {"name": "r²SCAN+rVV10", "program": "dft", "known_error": "In our tests on 21 metals, its reflectance near 633 nm missed the measured one by 4 percentage points in the median, but by 19 to 28 in copper, TiN and AuAl₂, and in an earlier test by 38 in VN."}, "notes": ["The spectrum is that of independent particles, without local fields or spin–orbit coupling. The free electrons' damping isn't calculated, but taken as 0.1 eV. The transitions between bands are smeared by 0.1 eV, and their lifetimes, which would smooth peaks and dips, are left out.", "A reflectance is a flat surface's at normal incidence, and the colour is that of its mirror reflection in daylight. They and ε are means over polarisations. The film is free-standing and has that mean ε, and the sunlight is AM1.5G. The sphere is far smaller than the wavelength, and a value for a range is a mean over photon energy.", "r²SCAN+rVV10 misplaces the f levels of La, so the transitions from or to them are unreliable.", "The lowest plasmon is taken as the first energy at which ε₁ rises through zero with an ε₂ under 2, or under 5 if that zero is sharp. The strongest peak of energy loss can lie far higher. Over 8 eV ε₁ often grazes zero, so the plasmon can be many eV wide, and another zero could have counted. Its energy hasn't been tested against measurement."], "structure": {"cell": {"a": 18.607, "b": 4.292, "c": 8.521, "beta": 102.71}, "sites": [["La", "4i", 0.1654, 0, 0.0826], ["La", "4i", 0.1665, 0, 0.5828], ["La", "4i", 0.4993, 0, 0.754], ["Ge", "4i", 0.3345, 0, 0.6694], ["P", "2a", 0, 0, 0], ["S", "2c", 0, 0, 0.5], ["S", "4i", 0.3341, 0, 0.1664]], "relaxed_in": "r²SCAN+rVV10", "starting_structure": "a calculated one from the Alexandria database"}, "values": {"unscreened_plasma_energy_of_free_electrons_eV": 2.74, "least_unscreened_plasma_energy_over_polarisations_eV": 2.61, "polarisation_of_plasmon_and_onset": "none, as they are those of the mean ε", "lowest_plasmon_eV": 11.76, "interband_onset_eV": null, "reflectance_percent": {"450 nm": 31, "550 nm": 27, "633 nm": 29, "650 nm": 29}, "permittivity_at_633_nm": {"ε1": 4.5, "ε2": 6.6}, "interband_ε2": {"0.5 eV": 3.0, "0.75 eV": 5.8, "1 eV": 9.6, "1.25 eV": 10, "1.5 eV": 9.5, "2 eV": 6.3, "3 eV": 7.4, "5 eV": 6.9}, "colour_CIELAB": {"L*": 60, "a*": 2, "b*": -4, "C*": 5}, "sunlight_absorbed_by_an_opaque_piece_percent": 66, "daylight_through_a_10_nm_film_percent": 53, "width_of_hyperbolic_range_eV": 0.0, "absorption_of_a_small_sphere_in_water_um2_per_um3": {"400 to 700 nm": 14, "700 to 1350 nm": 8.4}, "mean_interband_ε2_from_800_to_2500_nm": 8.0}, "ground_state": {"method": "r²SCAN+rVV10", "program": "dft", "energy_above_hull_meV_per_atom": 17, "magnetic_order": "none"}, "notes_on_the_results": {"notes": ["The free electrons' plasma energy is 2.74 eV (2.8 along b, 2.8 at 32° from c and 2.6 at 20° from a). The mean ε₁ first rises through zero at 0.68 eV, but with an ε₂ of 7.0 that is too damped to count as a plasmon. The lowest zero that is sharp, or has little loss, is the plasmon at 11.76 eV.", "Up to 8 eV, the mean ε₂ of the transitions between bands has 5 peaks, of which the lowest in energy and the most prominent are 10 at 1.2 eV, 7.5 at 2.9 eV, 8.1 at 6.1 eV and 7.7 at 7.3 eV. It is already over 1 at 0.3 eV, the lowest energy that is looked at, so no onset is given. A clear window, in which it stays under 1 just above the plasmon, is looked for only where the plasmon lies under 5 eV.", "Between 0.5 and 5 eV, a small sphere of it in water absorbs with its most prominent peak at 0.63 eV, where its cross-section for each volume is 10 μm² per μm³ and ε is −3.7 + 4.8i for the polarisation that absorbs most. By 5 eV that cross-section has risen further, to 42. The sphere's plasmon needs ε₁ near −3.5 and a small ε₂.", "From 6.37 eV to 6.78 eV, ε₁ is negative for one polarisation and positive for another, and that is the widest of several such stretches. But to count as hyperbolic it has to be larger in size than ε₂ in both, and no such range is 0.05 eV wide. Within that stretch it comes nearest at 6.68 eV, where ε is −0.64 + 6.0i at 46° from c and 0.59 + 5.5i at 33° from a."]}, "run_times": {"this_property": ["r²SCAN+rVV10 single point with independent-particle optics (12 atoms, 200 k-points, 100-point k-mesh for the optics, 223 bands, k·p interpolation between the k-points): 87 s on 16 vCPUs (AMD EPYC)."]}}